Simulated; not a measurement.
{"subject": "Diffusion of Mo in place of Si, with one Si vacancy, along the Σ5 (210)[001] symmetric tilt boundary of NiSi2 (fluorite)", "series": ["Vacancies, alone or with a guest, diffusing along the Σ5 (210)[001] symmetric tilt boundary of NiSi2 (fluorite), in which the moving element changes", "Diffusion of Mo in place of Si, with one Si vacancy, along grain boundaries of NiSi2 (fluorite), in which the boundary changes"], "method": "Plane-wave PAW r²SCAN, at a cutoff of 480 eV, with no spin–orbit coupling, zero-point energy, tunnelling or entropy. The periodic cell has 252 sites and one defect, 10.8 Å from its images. Its size is fixed, as are the atoms at its second boundary, 12.9 Å away. The perfect crystal's cell has 96 sites, and meshes that are about as dense. A learned potential proposed the defect's forms and the hops between them, some of several atoms at once, within about 4.5 Å of the boundary. An optimiser of ours then relaxed on r²SCAN's forces the forms that might be lowest, and the forms and saddles of the lowest routes, aiming at 0.03 eV/Å, on 3 k-points and with a Gaussian smearing of 0.25 eV. Those runs had no spin. It passed by those of the host's hops that the potential, corrected by the case's DFT results, put about 0.3 eV or more under their route's top. For some lesser hop it found only a path that stays under the route's top, and no saddle. Hops in which atoms pass from site to site in a ring round the cell, or that take an antisite about half its width from the rest of the defect, were left out. Each relaxed hop was traced from end to end, in steps that move no atom by more than about 1 Å, so a short one may have no points but its ends and its top. No frequencies were calculated. Each energy is a single point on 19 k-points, with a search for lower electronic states, extrapolated from a smearing of 0.15 eV. There the program solves a few k-points and interpolates to the rest, and the search's trials take a coarser mesh. The other methods are such single points on r²SCAN's deciding structures, on 19 k-points, scaled to their own volume of NiSi2: PBEsol (360 eV, lengths × 1.0007) and RPBE (360 eV, lengths × 1.0174). Lengths, charges and moments are r²SCAN's. A route is a chain of hops that carries Mo on without end, at least partly along the named direction, and its migration barrier is its highest point over that defect's lowest form. A guest and its vacancy or extra atom travel together, within about half the cell's width, so routes on which they part are left out. Of the host's atoms only Si was sent from site to site, so forms and routes with antisites weren't sought, though any that turned up count. They could raise or lower the barrier. Each migration barrier counts from the lowest state in its own cell, so where the boundary binds the mover it can have a higher one than the crystal and still carry more.", "known_errors": "In random cases without a gap, a second search, twice as hard and on another potential, changed the easiest direction's value by 0.03 eV on average (2% of the mean value), and by over 0.1 eV in 4 of 32, and the other direction's by 0.02 eV on average (1% of the mean value), and by over 0.1 eV in 3 of 32. In tests, mostly of metals' grain boundaries, a new search in a cell of about twice the area changed the easiest direction's value by 0.15 eV on average (8% of the mean value), and by over 0.1 eV in 7 of 12, and the other direction's by 0.13 eV on average (6% of the mean value), and by over 0.1 eV in 3 of 11. One ordered boundary or interface at 0 K isn't a real one, which is more disordered and has many routes. ", "lab_check": "Too few measurements could be compared to pass or fail our migration barriers in conducting compounds. The mean error of r²SCAN was 1.56 eV for 3 loosely measured activation energies of guests in films of TiN (205% of their size, with all of ours too high). Such measurements disagree widely, and a film may have open gaps between its grains.", "clean_boundary": {"method": "r²SCAN", "crystal": "fluorite", "sigma": 5, "disorientation_deg": 36.87, "energy_J_m2": 0.953, "excess_volume_A": 0.22, "roomiest_hole_radius_A": 2.45, "roomiest_hole_radius_in_the_bulk_A": 2.33, "repeat_in_coincidence_cells": 2, "found_by": "A search of 6,243 trials on interatomic potentials, ranked by the learned PET-MAD, varied the grains' slide, the boundary's number of atoms and its repeat, at the crystal's composition. r²SCAN relaxed the lowest candidates, and this is the lowest of those that ended soundly, or the simplest that ties with it. Another form lies within 3% of its energy.", "parted_faces": "That work of separation is to the faces that its cut leaves. "}, "doubts": ["Some of these results are doubtful; see the notes after them."], "in_the_perfect_crystal": [{"defect": "Mo in place of Si, with one Si vacancy", "searched": {"PET-MAD": {"starts": 109, "forms": 14, "paths": 57}, "r²SCAN": {"forms": 3, "paths": 1}}, "forms": [{"form": "A", "Mo": {"neighbours_A": {"Si": [2.44, 2.44, 2.44, 2.44, 2.44, 2.44], "Ni": [2.77, 2.77, 2.78, 2.78, 2.78, 2.78]}, "next_atom_beyond_those_A": 4.39, "Voronoi_volume_A3": 13.4, "from_the_nearest_Si_site_A": 2.33, "Bader_charge_e": 0.33, "moment_muB": 0.6}, "emptiest_Si_site_before_it_was_emptied": {"neighbours_A": {"Ni": [2.33, 2.33, 2.33, 2.33], "Si": [2.69, 2.69, 2.69, 2.69, 2.69, 2.69]}, "next_atom_beyond_those_A": 3.81, "Voronoi_volume_A3": 14.0}, "nearest_atom_to_that_site_now_A": 2.33, "Mo_to_that_A": 2.33, "over_the_lowest_form_eV": {"r²SCAN": 0.0}}, {"form": "B", "Mo": {"neighbours_A": {"Si": [2.39, 2.39, 2.43, 2.43, 2.45, 2.45], "Ni": [2.72, 2.8, 2.81, 2.81, 2.81, 2.81]}, "next_atom_beyond_those_A": 4.41, "Voronoi_volume_A3": 13.3, "from_the_nearest_Si_site_A": 2.3, "Bader_charge_e": 0.25}, "emptiest_Si_site_before_it_was_emptied": {"neighbours_A": {"Ni": [2.33, 2.33, 2.33, 2.33], "Si": [2.69, 2.69, 2.69, 2.69, 2.69, 2.69]}, "next_atom_beyond_those_A": 3.81, "Voronoi_volume_A3": 14.0}, "nearest_atom_to_that_site_now_A": 2.36, "Mo_to_that_A": 2.36, "over_the_lowest_form_eV": {"r²SCAN": 0.12}}, {"form": "C", "Mo": {"neighbours_A": {"Ni": [2.41, 2.41, 2.49, 2.5], "Si": [2.67, 2.68, 2.68, 2.68, 2.7]}, "next_atom_beyond_those_A": 3.69, "Voronoi_volume_A3": 16.0, "from_the_nearest_Si_site_A": 0.08, "Bader_charge_e": 0.67}, "emptiest_Si_site_before_it_was_emptied": {"neighbours_A": {"Ni": [2.33, 2.33, 2.33, 2.33], "Si": [2.69, 2.69, 2.69, 2.69, 2.69, 2.69]}, "next_atom_beyond_those_A": 3.81, "Voronoi_volume_A3": 14.0}, "nearest_atom_to_that_site_now_A": 2.44, "Mo_to_that_A": 2.61, "over_the_lowest_form_eV": {"r²SCAN": 1.45}}], "main_hops": [{"hop": 1, "between_forms": ["C", "C"], "atoms_that_move_A": [["Mo", 2.53]], "Mo_at_the_top": {"neighbours_A": {"Ni": [2.33, 2.33]}, "next_atom_beyond_those_A": 2.91, "Voronoi_volume_A3": 17.6, "Bader_charge_e": 0.79}, "top_over_its_two_ends_eV": {"r²SCAN": [0.99, 0.99]}, "top_over_the_lowest_form_eV": {"r²SCAN": 2.43}}], "lowest_route_in_any_direction": {"hops_in_a_repeat": 6, "repeat_A": 3.8, "highest_hop": 1, "migration_barrier_eV": {"r²SCAN": 2.43, "PBEsol": 2.25, "RPBE": 2.34}}}], "at_the_boundary": [{"defect": "Mo in place of Si, with one Si vacancy", "searched": {"PET-MAD": {"starts": 665, "forms": 522, "paths": 763}, "r²SCAN": {"forms": 65, "paths": 17, "further_tops_looked_at": 29}}, "forms": [{"form": "A", "Mo": {"height_A": 0.25, "neighbours_A": {"Si": [2.44, 2.49, 2.55, 2.56, 2.56, 2.57, 2.58], "Ni": [2.81, 2.83, 2.84, 2.92, 3.0, 3.02]}, "next_atom_beyond_those_A": 4.17, "Voronoi_volume_A3": 13.7, "from_the_nearest_Si_site_A": 2.1, "Bader_charge_e": 0.42}, "emptiest_Si_site_before_it_was_emptied": {"height_A": 0.1, "neighbours_A": {"Ni": [2.27, 2.33, 2.35], "Si": [2.49, 2.56, 2.6, 2.61, 2.64, 2.89]}, "next_atom_beyond_those_A": 3.47, "Voronoi_volume_A3": 14.2}, "nearest_atom_to_that_site_now_A": 2.15, "Mo_to_that_A": 2.51, "host_atoms_well_off_their_sites": 1, "over_the_lowest_form_eV": {"r²SCAN": 0.0}}, {"form": "B", "Mo": {"height_A": 0.25, "neighbours_A": {"Si": [2.44, 2.51, 2.56, 2.57, 2.59, 2.6, 2.6], "Ni": [2.84, 2.86, 2.91, 2.95, 3.0, 3.0]}, "next_atom_beyond_those_A": 3.84, "Voronoi_volume_A3": 14.2, "from_the_nearest_Si_site_A": 2.12, "Bader_charge_e": 0.46}, "emptiest_Si_site_before_it_was_emptied": {"height_A": 0.16, "neighbours_A": {"Ni": [2.28, 2.33, 2.39], "Si": [2.48, 2.56, 2.58, 2.59, 2.63, 2.89]}, "next_atom_beyond_those_A": 3.53, "Voronoi_volume_A3": 14.2}, "nearest_atom_to_that_site_now_A": 2.18, "Mo_to_that_A": 2.48, "host_atoms_well_off_their_sites": 1, "over_the_lowest_form_eV": {"r²SCAN": 0.04}}, {"form": "C", "Mo": {"height_A": 0.25, "neighbours_A": {"Si": [2.45, 2.5, 2.55, 2.56, 2.57, 2.59, 2.59], "Ni": [2.84, 2.86, 2.92, 2.97, 2.99, 3.07]}, "next_atom_beyond_those_A": 4.27, "Voronoi_volume_A3": 14.1, "from_the_nearest_Si_site_A": 2.1, "Bader_charge_e": 0.43}, "emptiest_Si_site_before_it_was_emptied": {"height_A": 0.16, "neighbours_A": {"Ni": [2.28, 2.33, 2.39], "Si": [2.48, 2.56, 2.58, 2.59, 2.63, 2.89]}, "next_atom_beyond_those_A": 3.53, "Voronoi_volume_A3": 14.2}, "nearest_atom_to_that_site_now_A": 2.29, "Mo_to_that_A": 2.5, "host_atoms_well_off_their_sites": 1, "over_the_lowest_form_eV": {"r²SCAN": 0.09}}, {"form": "D", "Mo": {"height_A": 1.75, "neighbours_A": {"Ni": [2.43, 2.7, 2.76], "Si": [2.49, 2.5, 2.56, 2.8, 3.0]}, "next_atom_beyond_those_A": 3.09, "Voronoi_volume_A3": 17.1, "from_the_nearest_Si_site_A": 1.12, "Bader_charge_e": 0.6}, "emptiest_Si_site_before_it_was_emptied": {"height_A": 1.93, "neighbours_A": {"Ni": [2.29, 2.32, 2.4, 2.76], "Si": [2.52, 2.59, 2.71, 2.79, 2.91]}, "next_atom_beyond_those_A": 3.21, "Voronoi_volume_A3": 15.3}, "nearest_atom_to_that_site_now_A": 1.55, "Mo_to_that_A": 1.55, "over_the_lowest_form_eV": {"r²SCAN": 1.3}}, {"form": "E", "Mo": {"height_A": 1.23, "neighbours_A": {"Ni": [2.39, 2.73, 2.85], "Si": [2.45, 2.46, 2.5, 2.71, 2.71, 2.94]}, "next_atom_beyond_those_A": 3.17, "Voronoi_volume_A3": 15.7, "from_the_nearest_Si_site_A": 1.71, "Bader_charge_e": 0.43}, "emptiest_Si_site_before_it_was_emptied": {"height_A": 1.95, "neighbours_A": {"Ni": [2.25, 2.34, 2.37, 2.67], "Si": [2.47, 2.52, 2.74, 2.75, 2.83, 2.83]}, "next_atom_beyond_those_A": 3.53, "Voronoi_volume_A3": 14.2}, "nearest_atom_to_that_site_now_A": 1.9, "Mo_to_that_A": 3.14, "host_atoms_well_off_their_sites": 2, "over_the_lowest_form_eV": {"r²SCAN": 1.4}}, {"form": "F", "Mo": {"height_A": 1.43, "neighbours_A": {"Ni": [2.42, 2.64, 2.87], "Si": [2.5, 2.53, 2.55, 2.87, 2.9, 2.94]}, "next_atom_beyond_those_A": 3.09, "Voronoi_volume_A3": 16.6, "from_the_nearest_Si_site_A": 0.84, "Bader_charge_e": 0.56}, "emptiest_Si_site_before_it_was_emptied": {"height_A": 1.95, "neighbours_A": {"Ni": [2.25, 2.34, 2.37, 2.67], "Si": [2.47, 2.52, 2.74, 2.75, 2.83, 2.83]}, "next_atom_beyond_those_A": 3.53, "Voronoi_volume_A3": 14.2}, "nearest_atom_to_that_site_now_A": 2.06, "Mo_to_that_A": 2.65, "over_the_lowest_form_eV": {"r²SCAN": 1.54}}], "main_hops": [{"hop": 1, "between_forms": ["F", "D"], "atoms_that_move_A": [["Mo", 1.85]], "Mo_at_the_top": {"height_A": 1.84, "neighbours_A": {"Ni": [2.4, 2.72, 2.73, 2.75], "Si": [2.5, 2.53, 2.76, 2.97]}, "next_atom_beyond_those_A": 3.31, "Voronoi_volume_A3": 17.3, "Bader_charge_e": 0.67, "moment_muB": 1.35}, "top_over_its_two_ends_eV": {"r²SCAN": [0.18, 0.41]}, "top_over_the_lowest_form_eV": {"r²SCAN": 1.71}}, {"hop": 2, "between_forms": ["one that isn't listed", "one that isn't listed"], "atoms_that_move_A": [["Si", 2.76]], "Si_at_the_top": {"height_A": 1.49, "neighbours_A": {"Ni": [2.23, 2.26], "Mo": [2.48], "Si": [2.53, 2.55]}, "next_atom_beyond_those_A": 2.9, "Voronoi_volume_A3": 16.5, "Bader_charge_e": 0.23}, "top_over_the_lowest_form_eV": {"r²SCAN": 1.78}}, {"hop": 3, "between_forms": ["E", "F"], "atoms_that_move_A": [["Si", 1.79], ["Si", 1.06], ["Mo", 0.91]], "Mo_at_the_top": {"height_A": 1.22, "neighbours_A": {"Ni": [2.39, 2.75, 2.91], "Si": [2.46, 2.5, 2.51, 2.64, 2.8]}, "next_atom_beyond_those_A": 3.09, "Voronoi_volume_A3": 16.1, "Bader_charge_e": 0.42}, "top_over_its_two_ends_eV": {"r²SCAN": [0.39, 0.26]}, "top_over_the_lowest_form_eV": {"r²SCAN": 1.8}}, {"hop": 4, "between_forms": ["one that isn't listed", "one that isn't listed"], "atoms_that_move_A": [["Si", 1.97], ["Mo", 1.54], ["Si", 1.01]], "Mo_at_the_top": {"height_A": 0.21, "neighbours_A": {"Si": [2.38, 2.45, 2.48, 2.62, 2.64, 2.65], "Ni": [2.68, 2.74, 2.75]}, "next_atom_beyond_those_A": 3.09, "Voronoi_volume_A3": 15.0, "Bader_charge_e": 0.33, "moment_muB": 0.42}, "top_over_the_lowest_form_eV": {"r²SCAN": 1.8}}], "lowest_route_along_[001]": {"hops_in_a_repeat": 15, "repeat_A": {"[001]": 2.69, "[1-20]": 6.02}, "highest_hop": 4, "migration_barrier_eV": {"r²SCAN": 1.8, "PBEsol": 1.83, "RPBE": 1.71}}, "lowest_route_along_[1-20]": {"hops_in_a_repeat": 15, "repeat_A": {"[001]": 2.69, "[1-20]": 6.02}, "highest_hop": 4, "migration_barrier_eV": {"r²SCAN": 1.8, "PBEsol": 1.83, "RPBE": 1.71}}}], "result": {"in the perfect crystal": {"migration_barrier_eV": {"r²SCAN": 2.43, "PBEsol": 2.25, "RPBE": 2.34}}, "along [001]": {"migration_barrier_eV": {"r²SCAN": 1.8, "PBEsol": 1.83, "RPBE": 1.71}}, "along [1-20]": {"migration_barrier_eV": {"r²SCAN": 1.8, "PBEsol": 1.83, "RPBE": 1.71}}, "easiest_top_over_the_lowest_state_in_the_perfect_crystal_eV": {"r²SCAN": 1.46, "PBEsol": 1.22, "RPBE": 1.12}, "easiest_direction_less_the_perfect_crystal_eV": {"r²SCAN": -0.63, "PBEsol": -0.43, "RPBE": -0.63}, "with_the_segregation_energy_counted": {"about": "That difference plus the segregation energy is the change in the activation energy of the flux that this defect carries, while it's dilute and in equilibrium with the perfect crystal. A strongly bound one soon fills its sites, and then gains less. Another defect may carry more.", "easiest_direction_less_the_perfect_crystal_eV": {"r²SCAN": -0.97, "PBEsol": -1.03, "RPBE": -1.22}, "agreement": "The methods agree on the sign. In r²SCAN, PBEsol and RPBE that flux has a lower activation energy along the boundary. They span 0.25 eV, or 20% of the largest."}, "log10_rates": {"about": "The common logarithm of (kT/h) exp(−E/kT), per second, with that migration barrier as E. The prefactor is assumed, and entropies and correlation are left out, so it may be off by a few powers of ten. It's for a defect that is already there.", "at_100_C": {"easiest direction": {"r²SCAN": -11.4, "PBEsol": -11.8, "RPBE": -10.2, "spread": 1.6}, "perfect crystal": {"r²SCAN": -19.9, "PBEsol": -17.5, "RPBE": -18.7, "spread": 2.4}}, "at_400_C": {"easiest direction": {"r²SCAN": -0.3, "PBEsol": -0.6, "RPBE": 0.3, "spread": 0.9}, "perfect crystal": {"r²SCAN": -5.0, "PBEsol": -3.7, "RPBE": -4.4, "spread": 1.3}}}}, "structures": {"of": "Mo in place of Si, with one Si vacancy, at the boundary, relaxed in r²SCAN", "cell_A": [[10.7722, 0.0, 0.0], [5.3861, 12.0437, 0.0], [0.0, 0.0, 25.7388]], "boundary_at_z_A": 12.87, "symbols": "Ni Ni Ni Ni Ni Ni Ni Ni Ni Ni Ni Ni Ni Ni Si Si Si Si Si Si Si Si Si Si Si Si Si Si Si Si Si Si Si Si Si Si Si Si Si Si Si Si Ni Ni Ni Ni Ni Ni Ni Ni Ni Ni Ni Ni Ni Ni Ni Ni Ni Ni Ni Ni Ni Ni Ni Ni Ni Ni Ni Ni Ni Ni Ni Ni Ni Ni Ni Ni Ni Ni Ni Ni Ni Ni Ni Ni Ni Ni Ni Ni Ni Ni Ni Ni Ni Ni Ni Ni Ni Ni Ni Ni Ni Ni Ni Ni Ni Ni Ni Ni Ni Ni Si Si Si Si Si Si Si Si Si Si Si Si Si Si Si Si Si Si Si Si Si Si Si Si Si Si Si Si Si Si Si Si Si Si Si Si Si Si Si Si Si Si Si Si Si Si Si Si Si Si Si Si Si Si Si Si Si Si Si Si Si Si Si Si Si Si Si Si Si Si Si Si Si Si Si Si Si Si Si Si Si Si Si Si Si Si Si Si Si Si Si Si Si Si Si Si Si Si Si Si Si Si Si Si Si Si Si Si Si Si Si Si Si Si Si Si Si Si Si Si Si Si Si Si Si Si Si Si Si Si Si Si Si Si Si Si Si Si Mo", "lowest_form_A": [[2.7, 5.97, 0.09], [7.93, 6.08, 0.41], [4.0, 7.81, 1.36], [-0.06, 3.63, 1.92], [2.58, 9.78, 1.99], [2.78, 9.78, 24.13], [-0.1, 3.77, 24.14], [10.78, 11.99, 0.09], [16.01, 12.1, 0.41], [12.08, 13.83, 1.36], [8.02, 9.65, 1.92], [10.65, 15.8, 1.99], [10.86, 15.8, 24.13], [7.97, 9.79, 24.14], [1.38, 4.05, 0.1], [4.01, 4.06, 0.12], [-1.51, 4.12, 0.16], [4.1, 9.95, 0.28], [1.2, 1.73, 1.26], [6.46, 7.84, 1.29], [1.62, 7.74, 1.3], [3.99, 5.5, 23.76], [6.82, 5.53, 23.78], [1.36, 5.6, 23.8], [-1.44, 5.64, 23.81], [6.92, 7.82, 24.72], [3.88, 7.79, 24.83], [2.76, 2.06, 25.24], [9.46, 10.07, 0.1], [12.09, 10.08, 0.12], [6.57, 10.14, 0.16], [12.18, 15.97, 0.28], [9.27, 7.75, 1.26], [14.54, 13.86, 1.29], [9.7, 13.76, 1.3], [12.07, 11.52, 23.76], [14.9, 11.56, 23.78], [9.44, 11.62, 23.8], [6.64, 11.66, 23.81], [15.0, 13.84, 24.72], [11.96, 13.81, 24.83], [10.84, 8.08, 25.24], [0.01, 7.24, 3.03], [5.46, 7.24, 3.23], [2.65, 4.88, 4.16], [5.41, 10.86, 4.24], [2.7, 8.4, 5.51], [0.07, 2.39, 5.52], [0.02, 6.02, 6.69], [5.4, 5.96, 6.71], [5.42, 9.58, 7.85], [2.73, 3.62, 7.79], [0.05, 1.1, 9.05], [2.78, 7.14, 9.14], [0.0, 4.76, 10.22], [5.44, 4.75, 10.35], [2.56, 2.24, 11.24], [5.58, 8.24, 11.53], [2.59, 5.98, 12.94], [-2.44, 5.84, 13.18], [1.34, 4.18, 14.24], [5.41, 8.51, 14.68], [2.82, 2.28, 14.91], [5.36, 4.9, 15.76], [-0.08, 4.85, 16.08], [2.7, 7.2, 16.96], [-0.04, 1.21, 17.08], [2.71, 3.68, 18.34], [5.31, 9.67, 18.27], [5.35, 6.06, 19.45], [-0.01, 6.1, 19.53], [-0.03, 2.48, 20.61], [2.68, 8.45, 20.61], [5.37, 10.95, 21.87], [2.68, 4.92, 21.94], [5.38, 7.29, 23.09], [-0.04, 7.33, 23.13], [8.08, 13.25, 3.03], [13.54, 13.26, 3.23], [10.74, 10.89, 4.15], [13.5, 16.89, 4.21], [10.76, 14.43, 5.49], [8.14, 8.4, 5.54], [8.11, 12.0, 6.69], [13.47, 11.99, 6.69], [13.49, 15.62, 7.76], [10.81, 9.63, 7.79], [8.04, 7.13, 9.13], [10.79, 13.19, 9.09], [8.12, 10.73, 10.33], [13.55, 10.74, 10.29], [10.78, 8.28, 11.23], [13.61, 14.26, 11.22], [10.77, 12.15, 12.98], [5.45, 12.26, 13.35], [9.45, 10.29, 14.18], [13.49, 14.45, 14.84], [10.86, 8.29, 14.78], [13.43, 10.86, 15.86], [7.98, 10.86, 16.04], [10.78, 13.24, 17.01], [8.06, 7.24, 17.02], [10.76, 9.69, 18.3], [13.38, 15.73, 18.36], [13.44, 12.09, 19.49], [8.07, 12.11, 19.53], [8.04, 8.48, 20.6], [10.75, 14.47, 20.64], [13.45, 16.98, 21.89], [10.75, 10.92, 21.93], [13.46, 13.32, 23.1], [8.04, 13.36, 23.13], [3.98, 5.64, 2.3], [1.37, 5.45, 2.31], [-1.4, 5.48, 2.36], [6.72, 5.48, 2.43], [4.02, 9.02, 3.61], [1.34, 3.01, 3.66], [4.0, 3.03, 3.7], [-1.31, 3.02, 3.75], [1.33, 6.64, 4.86], [-1.3, 6.62, 4.86], [4.05, 6.6, 4.91], [6.77, 6.6, 4.93], [4.04, 4.23, 6.0], [4.07, 10.2, 6.06], [1.38, 4.24, 6.02], [-1.31, 4.21, 6.03], [6.75, 7.76, 7.32], [1.4, 1.76, 7.29], [4.07, 7.78, 7.32], [1.41, 7.8, 7.33], [-1.35, 5.38, 8.45], [1.39, 5.4, 8.47], [6.73, 5.33, 8.54], [4.11, 5.36, 8.57], [6.71, 8.96, 9.72], [1.34, 2.97, 9.55], [4.15, 8.94, 9.84], [1.41, 8.99, 9.64], [1.43, 6.52, 10.92], [-1.38, 6.52, 10.96], [3.99, 6.59, 11.1], [6.92, 6.45, 11.13], [-1.48, 4.16, 11.82], [1.44, 4.21, 11.96], [2.66, 9.9, 12.37], [1.46, 7.97, 12.97], [1.36, 2.08, 13.17], [4.19, 10.35, 14.04], [-1.06, 4.18, 14.17], [3.7, 4.28, 14.12], [1.4, 6.42, 15.06], [3.92, 6.78, 15.01], [6.84, 6.75, 15.09], [-1.37, 6.59, 15.22], [1.34, 3.06, 16.48], [4.02, 9.04, 16.39], [1.35, 9.03, 16.5], [6.69, 9.03, 16.46], [4.05, 5.46, 17.61], [6.68, 5.48, 17.6], [1.35, 5.47, 17.73], [-1.4, 5.49, 17.75], [1.34, 7.86, 18.82], [1.34, 1.86, 18.86], [4.0, 7.84, 18.81], [6.7, 7.86, 18.82], [-1.38, 4.31, 20.1], [4.01, 10.29, 20.09], [1.34, 4.3, 20.13], [4.02, 4.27, 20.15], [6.7, 6.69, 21.26], [4.03, 6.68, 21.28], [-1.35, 6.74, 21.32], [1.31, 6.71, 21.35], [-1.38, 3.11, 22.4], [4.04, 9.09, 22.41], [1.3, 3.1, 22.5], [4.04, 3.06, 22.5], [12.06, 11.66, 2.3], [9.45, 11.47, 2.31], [6.67, 11.49, 2.38], [14.81, 11.49, 2.44], [12.1, 15.04, 3.6], [9.41, 9.03, 3.66], [12.1, 9.05, 3.71], [6.76, 9.04, 3.76], [9.41, 12.64, 4.85], [6.78, 12.62, 4.87], [12.12, 12.62, 4.88], [14.85, 12.63, 4.92], [12.12, 10.24, 6.0], [12.13, 16.23, 6.0], [9.47, 10.24, 6.02], [6.76, 10.21, 6.07], [14.84, 13.77, 7.27], [9.44, 7.79, 7.32], [12.12, 13.8, 7.28], [9.45, 13.82, 7.3], [6.79, 11.36, 8.53], [9.44, 11.39, 8.49], [14.83, 11.36, 8.49], [12.18, 11.38, 8.52], [14.86, 14.96, 9.52], [9.45, 8.97, 9.57], [12.17, 15.0, 9.66], [9.42, 15.04, 9.67], [9.47, 12.57, 10.89], [6.65, 12.39, 11.05], [12.13, 12.46, 10.92], [14.97, 12.39, 10.99], [7.5, 9.43, 12.24], [9.82, 10.28, 11.91], [10.7, 15.68, 12.27], [12.2, 13.96, 12.97], [9.34, 13.93, 13.01], [14.86, 14.02, 13.06], [9.36, 8.04, 13.04], [12.34, 16.28, 14.11], [6.71, 10.41, 14.15], [11.82, 10.34, 14.12], [9.48, 12.42, 15.15], [12.07, 12.63, 15.19], [14.82, 12.61, 15.26], [6.73, 12.65, 15.33], [9.42, 9.08, 16.39], [12.08, 15.13, 16.51], [9.47, 15.11, 16.55], [14.78, 15.08, 16.62], [12.12, 11.46, 17.68], [14.76, 11.47, 17.67], [9.4, 11.48, 17.71], [6.69, 11.48, 17.75], [9.43, 13.87, 18.85], [9.41, 7.88, 18.83], [12.08, 13.86, 18.86], [14.76, 13.9, 18.88], [6.7, 10.31, 20.07], [12.07, 16.33, 20.13], [9.41, 10.3, 20.12], [12.09, 10.29, 20.13], [14.78, 12.72, 21.28], [12.11, 12.69, 21.3], [6.72, 12.76, 21.32], [9.38, 12.72, 21.36], [6.7, 9.13, 22.4], [12.13, 15.11, 22.42], [9.38, 9.11, 22.49], [12.12, 9.08, 22.5], [5.42, 5.92, 13.12]], "top_of_the_easiest_route_A": [[2.7, 5.97, 0.09], [7.93, 6.08, 0.41], [4.0, 7.81, 1.36], [-0.06, 3.63, 1.92], [2.58, 9.78, 1.99], [2.78, 9.78, 24.13], [-0.1, 3.77, 24.14], [10.78, 11.99, 0.09], [16.01, 12.1, 0.41], [12.08, 13.83, 1.36], [8.02, 9.65, 1.92], [10.65, 15.8, 1.99], [10.86, 15.8, 24.13], [7.97, 9.79, 24.14], [1.38, 4.05, 0.1], [4.01, 4.06, 0.12], [-1.51, 4.12, 0.16], [4.1, 9.95, 0.28], [1.2, 1.73, 1.26], [6.46, 7.84, 1.29], [1.62, 7.74, 1.3], [3.99, 5.5, 23.76], [6.82, 5.53, 23.78], [1.36, 5.6, 23.8], [-1.44, 5.64, 23.81], [6.92, 7.82, 24.72], [3.88, 7.79, 24.83], [2.76, 2.06, 25.24], [9.46, 10.07, 0.1], [12.09, 10.08, 0.12], [6.57, 10.14, 0.16], [12.18, 15.97, 0.28], [9.27, 7.75, 1.26], [14.54, 13.86, 1.29], [9.7, 13.76, 1.3], [12.07, 11.52, 23.76], [14.9, 11.56, 23.78], [9.44, 11.62, 23.8], [6.64, 11.66, 23.81], [15.0, 13.84, 24.72], [11.96, 13.81, 24.83], [10.84, 8.08, 25.24], [0.01, 7.22, 3.01], [5.46, 7.24, 3.22], [2.67, 4.86, 4.14], [5.41, 10.86, 4.19], [2.69, 8.4, 5.46], [0.08, 2.38, 5.52], [0.03, 5.99, 6.62], [5.43, 5.95, 6.65], [5.4, 9.59, 7.72], [2.75, 3.59, 7.75], [0.05, 1.06, 9.04], [2.76, 7.11, 9.01], [0.09, 4.68, 10.2], [5.47, 4.77, 10.28], [2.63, 2.23, 11.25], [5.4, 8.33, 11.24], [2.73, 6.02, 12.96], [-2.43, 5.69, 13.42], [1.38, 4.19, 14.23], [5.29, 8.49, 14.87], [2.84, 2.26, 14.88], [5.36, 4.85, 15.9], [-0.06, 4.78, 16.11], [2.66, 7.16, 17.02], [-0.04, 1.17, 17.06], [2.69, 3.64, 18.38], [5.3, 9.67, 18.4], [5.34, 6.05, 19.52], [-0.03, 6.08, 19.56], [-0.04, 2.45, 20.62], [2.65, 8.44, 20.64], [5.37, 10.95, 21.91], [2.67, 4.9, 21.96], [5.37, 7.29, 23.11], [-0.04, 7.33, 23.14], [8.09, 13.25, 3.01], [13.54, 13.26, 3.22], [10.75, 10.89, 4.13], [13.5, 16.87, 4.2], [10.78, 14.42, 5.48], [8.16, 8.41, 5.46], [8.12, 12.0, 6.63], [13.47, 12.0, 6.67], [13.51, 15.59, 7.76], [10.82, 9.64, 7.75], [8.1, 7.16, 8.95], [10.78, 13.18, 9.09], [8.11, 10.75, 10.21], [13.5, 10.76, 10.26], [10.93, 8.28, 11.19], [13.56, 14.29, 11.25], [10.76, 12.14, 13.04], [5.53, 12.12, 13.21], [9.39, 10.23, 14.22], [13.47, 14.39, 14.83], [10.87, 8.23, 14.8], [13.39, 10.84, 15.9], [7.97, 10.84, 16.1], [10.76, 13.21, 17.02], [8.02, 7.2, 17.1], [10.75, 9.65, 18.32], [13.39, 15.68, 18.37], [13.42, 12.07, 19.51], [8.06, 12.1, 19.56], [8.04, 8.47, 20.64], [10.75, 14.46, 20.65], [13.44, 16.97, 21.9], [10.75, 10.92, 21.94], [13.45, 13.31, 23.11], [8.04, 13.36, 23.14], [3.99, 5.64, 2.28], [1.37, 5.44, 2.3], [-1.4, 5.47, 2.36], [6.73, 5.47, 2.43], [4.03, 9.01, 3.59], [1.34, 3.0, 3.65], [4.02, 3.02, 3.69], [-1.3, 3.01, 3.75], [1.34, 6.62, 4.82], [-1.3, 6.6, 4.84], [4.05, 6.59, 4.87], [6.79, 6.6, 4.89], [4.05, 4.21, 5.98], [4.04, 10.21, 5.98], [1.4, 4.22, 6.0], [-1.31, 4.2, 6.03], [6.76, 7.77, 7.21], [1.41, 1.74, 7.28], [4.08, 7.75, 7.23], [1.38, 7.77, 7.26], [-1.3, 5.38, 8.49], [1.37, 5.36, 8.42], [6.8, 5.35, 8.49], [4.13, 5.34, 8.49], [6.75, 8.92, 9.53], [1.39, 2.93, 9.53], [4.07, 8.97, 9.6], [1.44, 8.99, 9.54], [1.48, 6.48, 10.84], [4.07, 6.47, 10.92], [6.98, 6.64, 10.99], [-1.51, 4.29, 11.78], [1.46, 4.23, 11.96], [2.6, 9.96, 12.37], [4.05, 7.97, 12.99], [1.44, 7.92, 13.0], [1.38, 2.07, 13.16], [4.14, 10.39, 14.13], [-1.03, 4.08, 14.19], [3.8, 4.29, 14.19], [1.38, 6.37, 15.13], [4.0, 6.61, 15.2], [6.8, 6.66, 15.11], [-1.37, 6.57, 15.31], [1.37, 3.02, 16.49], [3.96, 9.05, 16.57], [1.32, 9.0, 16.52], [6.66, 9.01, 16.62], [4.03, 5.43, 17.71], [6.68, 5.45, 17.7], [1.32, 5.43, 17.77], [-1.4, 5.45, 17.76], [1.32, 7.82, 18.86], [1.32, 1.83, 18.87], [3.98, 7.82, 18.87], [6.69, 7.84, 18.89], [-1.38, 4.28, 20.12], [3.99, 10.29, 20.16], [1.33, 4.27, 20.16], [4.01, 4.25, 20.17], [6.7, 6.68, 21.3], [4.02, 6.67, 21.32], [-1.36, 6.72, 21.34], [1.3, 6.69, 21.37], [-1.38, 3.1, 22.41], [4.04, 9.07, 22.42], [1.3, 3.08, 22.51], [4.04, 3.05, 22.51], [12.07, 11.67, 2.29], [9.45, 11.46, 2.31], [6.68, 11.49, 2.36], [14.8, 11.5, 2.42], [12.11, 15.04, 3.6], [9.43, 9.03, 3.63], [12.09, 9.04, 3.68], [6.76, 9.04, 3.72], [9.42, 12.65, 4.83], [6.78, 12.63, 4.83], [12.12, 12.62, 4.87], [14.86, 12.63, 4.9], [12.13, 10.24, 5.97], [12.15, 16.22, 6.0], [9.47, 10.24, 5.99], [6.77, 10.22, 6.0], [14.85, 13.77, 7.26], [9.48, 7.78, 7.25], [12.13, 13.8, 7.28], [9.47, 13.8, 7.29], [6.78, 11.35, 8.41], [9.46, 11.38, 8.46], [14.82, 11.34, 8.46], [12.16, 11.4, 8.5], [14.87, 14.96, 9.55], [9.49, 8.91, 9.58], [12.16, 15.01, 9.64], [9.45, 15.03, 9.65], [9.5, 12.46, 10.96], [6.68, 12.49, 10.93], [12.09, 12.46, 10.96], [14.9, 12.45, 10.92], [6.53, 10.2, 11.82], [9.24, 9.76, 12.04], [10.71, 16.01, 12.36], [12.1, 14.02, 12.97], [9.46, 14.02, 12.99], [14.88, 14.0, 13.04], [9.43, 7.3, 12.37], [12.21, 16.28, 14.2], [6.76, 10.28, 14.26], [11.75, 10.27, 14.13], [9.46, 12.39, 15.14], [12.04, 12.59, 15.18], [14.81, 12.59, 15.26], [6.74, 12.61, 15.3], [9.39, 9.02, 16.37], [12.09, 15.06, 16.53], [9.45, 15.06, 16.59], [14.76, 15.04, 16.61], [12.09, 11.44, 17.7], [14.74, 11.45, 17.7], [9.4, 11.46, 17.74], [6.68, 11.46, 17.79], [9.42, 13.84, 18.87], [9.39, 7.86, 18.86], [12.07, 13.84, 18.87], [14.77, 13.86, 18.88], [6.7, 10.3, 20.13], [12.07, 16.32, 20.13], [9.41, 10.28, 20.13], [12.08, 10.27, 20.14], [14.77, 12.7, 21.3], [12.1, 12.69, 21.31], [6.72, 12.74, 21.34], [9.38, 12.72, 21.37], [6.7, 9.12, 22.42], [12.12, 15.1, 22.42], [9.38, 9.11, 22.51], [12.11, 9.07, 22.51], [7.35, 8.22, 13.08]]}, "notes_on_the_results": {"doubts": ["For Mo in place of Si, with one Si vacancy, in the perfect crystal: the final single point at its lowest form is magnetic, which lowers it by 0.06 eV in r²SCAN, and it wasn't relaxed in that state."]}, "run_times": ["search for forms and paths on the learned potential PET-MAD, 2 runs (251 atoms): 1,027 to 24,177 s each on 16 vCPUs (AMD EPYC, AMD EPYC 9755).", "r²SCAN relaxations of forms, paths and saddles in the DFT code, 25 runs (251 atoms): 18 to 218 s each on one H100.", "force constants on the learned potential PET-MAD, from which DFT's optimiser starts, 18 runs (251 atoms): 95 to 1,322 s each on 8 vCPUs (AMD EPYC, AMD EPYC 9755, Intel Xeon).", "search for forms and paths on the learned potential PET-MAD, 18 runs (95 to 251 atoms): 2 to 1,642 s each on 8 vCPUs (AMD EPYC, AMD EPYC 9755, Intel Xeon).", "r²SCAN single point, with a search for lower electronic states, in the DFT code, 10 runs (251 atoms): 61 to 97 s each on one H100.", "PBEsol stresses of the perfect crystal, for its lattice, in the DFT code (3 atoms): 6 s on 16 vCPUs (AMD EPYC).", "PBEsol single point, with a search for lower electronic states, in the DFT code, 4 runs (251 atoms): 29 to 45 s each on one H100.", "RPBE stresses of the perfect crystal, for its lattice, in the DFT code (3 atoms): 6 s on 16 vCPUs (AMD EPYC).", "RPBE single point, with a search for lower electronic states, in the DFT code, 4 runs (251 atoms): 36 to 38 s each on one H100.", "r²SCAN single point, with a search for lower electronic states, in the DFT code (252 atoms): 59 s on one H200.", "PBEsol single point, with a search for lower electronic states, in the DFT code (252 atoms): 736 s on 16 vCPUs (AMD EPYC).", "RPBE single point, with a search for lower electronic states, in the DFT code (252 atoms): 974 s on 16 vCPUs (AMD EPYC).", "r²SCAN relaxations of forms, paths and saddles in the DFT code, 4 runs (95 atoms): 199 to 271 s each on 8 vCPUs (AMD EPYC 9755).", "r²SCAN single point, with a search for lower electronic states, in the DFT code, 5 runs (95 to 96 atoms): 488 to 741 s each on 8 vCPUs (AMD EPYC, AMD EPYC 9755).", "PBEsol single point, with a search for lower electronic states, in the DFT code, 3 runs (95 to 96 atoms): 207 to 325 s each on 8 vCPUs (AMD EPYC, AMD EPYC 9755).", "RPBE single point, with a search for lower electronic states, in the DFT code, 3 runs (95 to 96 atoms): 197 to 475 s each on 8 vCPUs (AMD EPYC, AMD EPYC 9755)."]}